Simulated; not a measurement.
{"formula": "ZrFe6Ge4", "space_group": "R-3m", "property": "pair of antisites", "of": {"defect": "Fe and Ge on each other's sites", "charge": 0}, "method": {"name": "r²SCAN supercell, relaxed in a fixed cell", "program": "dft", "known_error": "It wasn't checked against measurement; in our tests larger cells changed it by up to 0.52 eV, and may change it by more where the two atoms aren't neighbours or leave their sites."}, "notes": ["Two nearby atoms of unlike elements, from among Fe, Ge and Zr, were exchanged in an antiferromagnetic supercell of 88 atoms that repeats every 10.2 Å, and all atoms were relaxed in the fixed cell.", "An element's sites are numbered in the order in which the structure lists them.", "The remaining notes are on the crystal's structure and ground state.", "r²SCAN puts the magnetic metals Cr, Fe and Co too low in energy beside many of their compounds, so one that has been made can seem unstable, most of all where that element is among its competing phases.", "r²SCAN can give a metal moments that are too large, or that the real one lacks, and can choose the wrong order."], "values": {"energy_to_exchange_two_nearby_atoms_eV": 1.98}, "structure": {"cell": {"a": 5.095, "c": 20.052}, "sites": [["Zr", "3a", 0, 0, 0], ["Fe", "18h", 0.1632, 0.8368, 0.4366], ["Ge", "6c", 0, 0, 0.131], ["Ge", "6c", 0, 0, 0.3329]], "relaxed_in": "r²SCAN", "starting_structure": "a calculated one from the Materials Cloud three-dimensional crystals database, as copied in the data set Massive Atomic Diversity"}, "ground_state": {"method": "r²SCAN", "program": "dft", "energy_above_hull_meV_per_atom": 4, "magnetic_order": "antiferromagnetic"}, "notes_on_the_results": {"notes": ["The cheapest pair is Fe–Ge1 (2.49 Å), whose exchange takes 1.98 eV.", "The mean distance to the atoms that were nearest to each site goes from 2.55 to 2.67 Å with Ge on Fe's site (5 Fe and 4 Ge, which end at 2.38 to 3.07 Å) and from 2.57 to 2.58 Å with Fe on Ge1's site (1 Zr, 1 Ge and 8 Fe, which end at 2.38 to 2.79 Å). Those atoms are each site's nearest before the swap, and needn't be so afterwards. The distances that shorten by 0.4 Å or more, to under 3.6 Å, are 1 Fe–Ge from 3.27 to 2.85 Å and 1 Fe–Ge from 3.84 to 3.33 Å.", "The exchanged atoms' moments: Fe −2.8 μB, against −2.7 on its own site. Each is counted in a sphere whose size follows the atom's shortest bond, so part of a change can come from that. It has a net moment of 0.97 μB.", "A learned potential (PET-OMat) gave DFT its first guesses, and found no other low minimum by pushing the atoms around this pair, leaving aside any in which it goes back. Also relaxed: Fe–Ge2 (2.53 Å), 0.08 eV higher; Fe–Ge1 (2.61 Å), 0.09 eV higher; Fe–Ge2 (2.55 Å), 0.27 eV higher; Fe–Zr (3.28 Å), 0.79 eV higher. Part of that comparison is only on the relaxation's coarser k-points. Further pairs were relaxed only with that potential, which puts Ge2–Zr (2.94 Å) and Ge1–Zr (2.63 Å) higher, though it can misrank them."]}, "run_times": {"this_property": ["The learned potential PET-OMat, relaxations of a supercell with an antisite pair (88 atoms, 7 defect positions): 62 s on 16 vCPUs (AMD EPYC).", "r²SCAN relaxation in a fixed cell, 6 runs (88 atoms, 16 k-points, spin-polarised): from 3.1 min (5 steps) to 14 min (10 steps) on 16 vCPUs (AMD EPYC), summing to 34 min.", "r²SCAN single point, 8 runs (spin-polarised): from 69 s (22 atoms, 784 k-points) to 3.4 min (88 atoms, 16 k-points) on 16 vCPUs (AMD EPYC), summing to 20 min.", "r²SCAN single point (22 atoms, 64 k-points, spin-polarised): 27 s on 4 vCPUs (AMD EPYC).", "r²SCAN single point, 4 runs (88 atoms, 196 k-points, spin-polarised): 6.2 to 32 min each on 32 vCPUs, summing to 66 min.", "Together these used 50 vCPU-hours.", "Its runs, timed or not, include those on the perfect crystal."]}}